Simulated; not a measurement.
{"formula": "PtGeSe", "space_group": "Pca2_1", "property": "point defect", "of": {"defect": "Br on Se's site"}, "method": {"name": "r²SCAN supercell at one k-point, searched from several starting structures in PBEsol, corrected for its size, and set against HSE06's band edges", "program": "VASP 6.6.1, with our DFT code for the band edges and the permittivity, and pydefect 0.10.1 for the correction", "known_error": "Twenty donors' levels were 0.15 eV from measured ones on average, but the seven deeper than 0.1 eV were 0.4 off and the worst 1.4; formation energies were 0.5 eV off for Schottky and Frenkel pairs, nearly all in halides, and a like calculation of neutral oxygen vacancies was 0.8 eV off."}, "notes": ["Charges from +1 to −1 were calculated, in a supercell of 48 atoms whose images lie 10.5 Å apart. There, at one mean-value k-point, away from Γ, VASP relaxed eight defect structures with PBEsol, and then, with r²SCAN, the best at each charge that the defect held. A relaxation stops, often at its first step in the second functional, once it is predicted to gain under 4 meV more in the first or 8 meV in the second, and that gain is counted. One that runs out of steps may have up to 50 meV left. The size correction (after Kumagai and Oba) uses a static permittivity of 23 to 26 by axis.", "Br₂ is taken as no richer than at 1000 K and 1 bar, and all else is at 0 K.", "Only the nearest neighbours are listed, so longer bonds may be left out."], "caution": "Some of these results are doubtful; see the notes after them.", "structure": {"cell": {"a": 6.054, "b": 6.111, "c": 6.025}, "sites": [["Pt", "4a", -0.0095, 0.2605, 0], ["Ge", "4a", 0.1177, 0.6253, 0.1212], ["Se", "4a", 0.1166, 0.1368, 0.3886]], "relaxed_in": "r²SCAN", "starting_structure": "a measured one from the Crystallography Open Database"}, "values": {"host_band_gap_eV": 0.85, "stable_charges": [1, 0], "further_charges_may_be_stable": true, "transition_levels": [{"charges": "+1/0", "above_valence_band_eV": 0.85, "below_conduction_band_eV": 0.01, "kind": "shallow donor"}], "formation_energy_with_fermi_level_at_valence_band_top_eV": {"+1": 0.32, "0": 1.17}, "formation_energy_with_fermi_level_in_mid_gap_eV": 0.74, "growth_for_these_energies": {"favours_the_defect": "most", "chemical_potentials_from_elements_at_0_K_eV": {"Br": -1.08, "Se": -0.91}, "in_equilibrium_with": ["Br₂ gas at 1000 K and 1 bar", "solid PtGe from the Materials Project"]}}, "ground_state": {"method": "r²SCAN", "program": "our DFT code", "energy_above_hull_meV_per_atom": 0, "magnetic_order": "none"}, "notes_on_the_results": {"notes": ["Aligned by the mean electrostatic potential, HSE06's valence-band top lies 0.16 eV below r²SCAN's, and its conduction-band bottom 0.08 eV above r²SCAN's, whose gap is 0.61 eV with the supercell's settings. These values leave out spin–orbit coupling, which hardly changes the ground state's gap. Unless it is said below, a deep level stays put while those edges move, so its depth changes by that edge's shift.", "The level (+1/0) is shallow: no deeper state of its electron was found by a search that began in PBEsol, and a hydrogen-like model with a calculated band mass of 0.19 free-electron masses binds it by under 0.01 eV.", "At a charge of +1, it has 3 Pt at 2.62 to 2.67 Å and 1 Ge at 2.63 Å, where Se had 1 Ge at 2.47 Å and 3 Pt at 2.58 to 2.60 Å.", "This method can miss carriers that trap themselves on low-spin Co in its oxides, so it may miss one on Pt here, and a shallow level may in truth be deep. At a charge of −1 the extra electrons spread widely from each of the search's usual starting structures that settled in PBEsol, whose conduction band lies too low. So four distorted starting structures were relaxed again at a k-point where that band lies 0.17 eV higher. None gave a settled structure with those electrons localised in the gap. A DX centre isn't ruled out.", "The remaining notes are on the crystal's structure and ground state.", "At its size, the gap in r²SCAN is typically 20 to 40% too narrow, by our tests, and can be under half the real one."]}, "run_times": {"this_property": ["Our DFT code, HSE06 single point with band energies (12 atoms, 5×5×5 k-mesh, bands at 6 k-points): 4.4 min on 16 vCPUs (AMD EPYC).", "Our DFT code, HSE06 single point (12 atoms, 5×5×5 k-mesh): 2.8 min on 16 vCPUs (AMD EPYC).", "Our DFT code, r²SCAN single point with band energies (12 atoms, 5×5×5 k-mesh, bands at 4 k-points): 18 s on 4 vCPUs (AMD EPYC).", "Our DFT code, r²SCAN DFPT Γ-point phonons, permittivity and Born charges with their ground state (12 atoms, 96 k-points, 8×8×8 k-mesh for the density and further k-points of its own for the field's response): 3.2 min on 16 vCPUs (AMD EPYC).", "pydefect, finite-size charge corrections, 7 runs: 2 to 3 s each on 4 vCPUs (AMD EPYC), summing to 16 s.", "Its runs, timed or not, include those on the perfect crystal, and any on an element, but not those behind its hull of competing phases."]}}